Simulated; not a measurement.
{"formula": "Ga2O3", "space_group": "C2/m", "property": "a structure, formation energy and energy above competing phases from up to four learned potentials", "method": {"name": "a look by learned potentials, starting from the crystal as relaxed in r²SCAN", "program": "UPET 0.3.1; MACE 0.3.16; ASE 3.30", "run_in": "the learned potential PET-MAD", "as_run": ["Learned potentials relaxed the crystal again, with its symmetry kept, so the structure and all values here come from their relaxations and not from DFT's. They give no moments and no gap. This is PET-MAD's structure."], "in_general": "Up to four learned potentials, and not DFT, relax the crystal, its elements and its likeliest competing phases: PET-MAD 1.6 and PET-OMATPES, which learned r²SCAN, and PET-OMat and MACE-MPA-0, which learned PBE. The first that suits it gives the values. None has dispersion or tells magnetic orders apart. For nine in ten dense, nonmagnetic crystals, volume was within 1% of r²SCAN's, and energy above competing phases within 25 meV per atom. ASE relaxes each structure, and our own scripts compare their energies. A gas is taken as a solid, with a fixed correction to r²SCAN's gas in the potentials that learned that functional."}, "notes": ["potential | learned from | space group | volume (Å³ per atom) | formation energy (eV per atom) | height above the lowest mixture (meV per atom) | height above the formula's lowest other listed structure (meV per atom)", "Fixed settings of the potentials' relaxations of a crystal and its competing phases, unless a run says otherwise: BFGS moves the atoms and the cell together, in steps of up to 0.15 Å, until the forces are under 0.003 eV/Å or ten energies in a row lie within 0.04 meV per atom. It stops after 300 steps, or fewer in a cell of over 20 atoms, and has then settled only if its energy moved by under 2 meV per atom in the last fifth of those steps."], "values": {"volume_in_a_learned_potential_at_its_own_relaxed_structure_in_Å³_per_atom": 10.5, "formation_energy_in_a_learned_potential_at_its_own_relaxed_structures_in_eV_per_atom": -2.091, "energy_above_competing_phases_in_a_learned_potential_at_its_own_relaxed_structures_in_meV_per_atom": -356}, "structure": {"cell": {"a": 12.257, "b": 3.039, "c": 5.808, "beta": 103.8}, "sites": [["Ga", "4i", 0.0905, 0, 0.2948], ["Ga", "4i", 0.3413, 0, 0.1855], ["O", "4i", 0.1642, 0, 0.6091], ["O", "4i", 0.1733, 0, 0.0635], ["O", "4i", 0.4963, 0, 0.7562]], "relaxed_in": "r²SCAN", "starting_structure": "a measured one from the Crystallography Open Database"}, "notes_on_the_results": {"notes": ["Learned potentials relaxed the crystal again, with its symmetry kept, so the structure and all values here come from their relaxations and not from DFT's. They give no moments and no gap. This is PET-MAD's structure.", "Relaxed Ga₂O₃: space group C2/m, 10 atoms in the primitive cell, 10.50 Å³ per atom, 5.93 g/cm³", "{\"group\": \"C2/m\", \"cell\": {\"a\": 12.245, \"b\": 3.043, \"c\": 5.806, \"beta\": 103.85}, \"sites\": [[\"Ga\", \"4i\", 0.0912, 0, 0.2951], [\"Ga\", \"4i\", 0.3417, 0, 0.1858], [\"O\", \"4i\", 0.1652, 0, 0.6096], [\"O\", \"4i\", 0.1735, 0, 0.0635], [\"O\", \"4i\", 0.4958, 0, 0.7558]]}", "Neighbours: Ga1 has 4 O (1 at 1.83, 2 at 1.84 and 1 at 1.86 Å) [GaO₄ tetrahedron, angles 106 to 120°]. Ga2 has 6 O (3 at 1.94, 1 at 2.01 and 2 at 2.08 Å) [GaO₆ octahedron, angles 81 to 103°]. O1 has 3 Ga (1 at 1.83 and 2 at 1.94 Å). O2 has 4 Ga (1 at 1.86, 1 at 2.01 and 2 at 2.08 Å). O3 has 3 Ga (2 at 1.84 and 1 at 1.94 Å). The shortest Ga–Ga distance is 3.04 Å.", "PET-MAD | r²SCAN | C2/m | 10.50 | −2.091 | −356 | −16", "PET-OMATPES | r²SCAN | C2/m | 10.57 | −2.060 | −337 | −10", "PET-OMat | PBE | C2/m | 11.00 | −1.827 | −277 | −20", "MACE-MPA-0 | PBE | C2/m | 10.93 | −1.804 | −291 | −20", "Each potential's energies are on its own scale. It relaxed the elements too, and the listed phases that were likeliest to compete: 3 compounds of other formulas and 2 other structures of this formula. In PET-MAD the energy above these competing phases is −356 meV per atom, which is the height above the mixture.", "In each potential, the lowest mixture is 80% Ga₃O₅ (from the Materials Project, space group Pnma) and 20% GaO (from our own calculations, space group Pbca), by atoms. In PET-MAD, PET-OMat and MACE-MPA-0, the formula's lowest other listed structure is Ga₂O₃ (structure by analogy, space group Pna2_1). In PET-OMATPES, it is Ga₂O₃ (from the Materials Project, space group R-3c).", "Relaxing the crystal took 11 steps in PET-MAD, 10 steps in PET-OMATPES (from PET-MAD's result), 18 steps in PET-OMat and 16 steps in MACE-MPA-0."]}, "run_times": {"this_calculation": ["The learned potentials MACE-MPA-0, PET-MAD, PET-OMat and PET-OMATPES, relaxation in each, 10 runs: from 19 s (4 atoms) to 63 s (32 atoms) on 4 vCPUs, summing to 6.0 min."]}}